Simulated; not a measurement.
{"material": "amorphous Cu₆₄La₂₃Ti₁₃", "nominal_atomic_percent": {"Cu": 64.0, "La": 23.0, "Ti": 13.0}, "how_its_cells_were_made": "The learned potential PET-MAD-S 1.6 cooled 6 melts of about 100 atoms (starting temperature 1500 to 1600 K) at 12 to 13 K/ps, with its pressure corrected to DFT's, to 45% of their starting temperature, and then to 300 K in a few ps. VASP, in r²SCAN at one k-point, without spin, then relaxed each glass's atoms and volume at 0 K. So fast a quench leaves more disorder than a real glass has, and the composition may really crystallise or unmix.", "cells": 6, "density": {"method": "The volume that VASP's r²SCAN gave after the learned potential's quench.", "known_error": "Against 31 measured amorphous metals it was 3% high on average, and its root-mean-square error in a change was 9%.", "g_per_cm3": 7.17}, "resistivity": {"method": "Calculated by the Kubo–Greenwood formula, in r²SCAN without spin, by our plane-wave PAW DFT code, at 500 eV on a shifted 3×3×3 mesh. The formula's delta function is broadened to a half-width of 0.1 eV at 1/e of its height. The cells' conductivities are averaged over the axes and then over the cells. The structure is VASP's relaxed one, with no thermal motion, so the temperature enters only by the Fermi function. Spin–orbit coupling, localisation beyond the cell, and a real sample's impurities, voids and surfaces are left out.", "known_error": "It narrowly missed our bar on 93 measured amorphous metals with under 40% of Mn, Fe and Co. It was about 10% low on average, and the root-mean-square error of the logarithm was 26% (32% among films), against 53% for one constant. By a split made afterwards, the 71 that are based on transition metals give 21% against 28%, with 83% of clearly different pairs in the right order, where our bar is 85%. All ten that measure over 300 µΩ cm came out at 0.4 to 0.7 of that. Only one of the 93 held nitrogen, and none was a boride or phosphide of an early transition metal.", "numerical_tests": "In tests on other cells, a 4×4×4 mesh moved seven resistivities by −2 to +7%. In PBEsol, 200 atoms moved three glasses' by about 1%, and raised a better conductor's by 19%. Our own sum on VASP's matrix elements agreed within 3% in three cells, in r²SCAN and PBEsol.", "at_300_k_microohm_cm": 159.0, "its_standard_error_over_the_cells": 2.0, "by_cell_microohm_cm": {"1": 157.0, "2": 160.0, "3": 166.0, "4": 149.0, "5": 162.0, "6": 160.0}, "at_other_broadenings_microohm_cm": {"0.05 eV": 166.0, "0.2 eV": 156.0, "0.4 eV": 155.0}, "notes_on_the_results": {"cautions": ["Among the checked alloys that were calculated at 100 to 200 µΩ cm, one constant did as well as this method (22%), so a small difference from another such alloy may not be real."]}}, "thermal_conductivity": {"method": "The electrons' part is from the same Kubo–Greenwood sums, in r²SCAN without spin, by our plane-wave PAW DFT code. The vibrations' part is by the harmonic theory of Allen and Feldman, in r²SCAN without spin, by our plane-wave PAW DFT code. That relaxed the atoms of cells 1 and 2 again, and found the force constants by perturbation theory, at 500 eV and Γ with the levels smeared by 0.2 eV. They were interpolated to 4×4×4 wavevectors, and the theory's delta function was given a standard deviation of 0.41 meV. The structure is frozen at every temperature. Anharmonicity and the long free paths of sound waves are left out.", "known_error": "It failed our check on 17 totals from laboratories, with a root-mean-square error of the logarithm of 44%, against 42% for a guess from one resistivity for all. Without one paper's three Fe–Sn films, whose values are indirect, those are 27 and 39%. By a split made afterwards, the seven non-magnetic ones, all bulk glasses of Zr or Pd, give 9 and 15%, but are too few to judge by. The electrons' part has the resistivity's error. In five non-magnetic glasses the vibrations' part was 0.4 to 0.8 of what the measured total leaves after the Wiedemann–Franz law. Only room temperature was compared.", "total_at_300_k_w_per_m_k": 5.02, "electrons_part_at_300_k_w_per_m_k": 4.62, "their_lorenz_number_v2_per_k2": 2.45e-08, "vibrations_part_at_300_k_w_per_m_k": 0.41, "total_by_temperature_w_per_m_k": {"100 K": 1.89, "150 K": 2.69, "200 K": 3.47, "250 K": 4.25, "300 K": 5.02, "400 K": 6.57, "500 K": 8.13, "600 K": 9.69}}, "thermopower": {"method": "The same Kubo–Greenwood sums, in r²SCAN without spin, by our plane-wave PAW DFT code.", "known_error": "It isn't converged in the mesh or the broadening, and halving or doubling that flipped its sign in about a third of 270 alloys. In three papers' nine glasses, eight of them based on Ca or Ga, its sign was right, and its root-mean-square error was 4 µV/K, against 6 for guessing zero. It didn't follow their changes with composition.", "at_300_k_microvolt_per_k": 1.3, "its_standard_error_over_the_cells": 0.9, "at_other_broadenings_microvolt_per_k": {"0.05 eV": 1.5, "0.2 eV": 1.0}}, "density_of_states": {"method": "Our sums over the same levels, in r²SCAN without spin, by our plane-wave PAW DFT code, each broadened by exp(−x²/s²) with s = 0.15 eV, and counting both spins.", "known_error": "It wasn't checked against measurements. A measured Sommerfeld coefficient is larger than the bare one, by the electrons' coupling to vibrations and spins.", "at_the_fermi_level_per_ev_and_atom": 0.73, "bare_sommerfeld_coefficient_mj_per_k2_and_mole_of_atoms": 1.7, "by_depth_below_the_fermi_level_per_ev_and_atom": {"0.5 eV": 0.66, "1 eV": 0.54, "1.5 eV": 0.5, "2 eV": 0.71, "2.5 eV": 2.72, "3 eV": 3.28, "3.5 eV": 3.38, "4 eV": 2.48, "4.5 eV": 0.92, "5 eV": 0.38, "5.5 eV": 0.22, "6 eV": 0.15, "6.5 eV": 0.1, "7 eV": 0.07, "7.5 eV": 0.03, "8 eV": 0.0}}, "thermodynamics": {"method": "Our harmonic sums over the modes of cells 1 and 2, in r²SCAN without spin, by our plane-wave PAW DFT code, at constant volume and with no part for electrons or spins.", "known_error": "They weren't checked against measurements. They leave out anharmonicity, expansion, the glass transition and the configurational entropy.", "heat_capacity_j_per_g_k": {"100 K": 0.233, "150 K": 0.273, "200 K": 0.29, "250 K": 0.299, "300 K": 0.304, "400 K": 0.309, "500 K": 0.312, "600 K": 0.313}, "vibrational_entropy_at_300_k_j_per_k_and_mole_of_atoms": 40.4, "zero_point_energy_mev_per_atom": 24.4}, "run_times": ["r²SCAN ground state and Kubo–Greenwood sums in our DFT code, 6 runs (99 to 101 atoms): 453 to 587 s each on 16 vCPUs (AMD EPYC).", "r²SCAN relaxation, perturbation theory and Allen–Feldman sums in our DFT code, 2 runs (99 to 101 atoms): 3,889 to 4,176 s each on 16 vCPUs (AMD EPYC)."]}